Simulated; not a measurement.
{"formula": "Ni3In2Te2", "space_group": "R-3m", "property": "magnetic ground state among collinear orders", "method": {"name": "r²SCAN", "program": "dft", "known_error": "On metals of V to Ni other than oxides and halides in our tests, it told rightly whether a magnet has a net moment or is an antiferromagnet in 82 of 96, made strong magnets' net moments 14% too large on average, and gave moments to 13 of 22 that have no magnetic order. Its competing phases and elements may have used any of our builds. Put on one zero, their energies agreed within 0.13 meV per atom in nine of ten, but about one magnetic run in fifty ended in another state."}, "notes": ["The moments are spins alone, and a site's is that within a sphere whose radius is about 0.4 of its atom's shortest bond.", "The values with spin–orbit coupling rest on a further run, with no atom moved and the spins started along c. All the others leave it out.", "Moments that are too large can reverse the polarisation's sign, as they do in iron.", "In our tests r²SCAN made most magnetic metals' net moments too large, a few by over half. A weak moment can be several times too large, and even a large one may not be real."], "caution": "Some of these results are doubtful; see the notes after them.", "structure": {"cell": {"a": 5.471, "c": 15.558}, "sites": [["Ni", "9d", 0.5, 0, 0.5], ["In", "3a", 0, 0, 0], ["In", "3b", 0, 0, 0.5], ["Te", "6c", 0, 0, 0.286]], "relaxed_in": "r²SCAN", "starting_structure": "a calculated one from the Alexandria database"}, "values": {"magnetic_order": "ferromagnetic", "kind_of_order_is_decided_in_this_method": false, "net_moment_μB_per_formula_unit": 0.33, "magnetisation_T": 0.029, "site_moments_μB": {"Ni": 0.12}, "spin_polarisation_at_fermi_level_percent": -8, "with_spin_orbit": {"net_spin_moment_μB_per_formula_unit": 0.35}, "without_it_on_the_same_k_points": {"net_spin_moment_μB_per_formula_unit": 0.38}, "list_of_orders": [{"order": "no moments", "energy_meV_per_magnetic_atom": -0.3}, {"order": "parallel spins", "energy_meV_per_magnetic_atom": 0}]}, "ground_state": {"method": "r²SCAN", "program": "dft", "energy_above_hull_meV_per_atom": 136}, "notes_on_the_results": {"notes": ["By their coarse meshes of k-points, the list's energies can be several meV off.", "The polarisation is averaged over about 0.1 eV, and is negative since it favours the minority spin.", "The magnetic order is undecided, since the lowest states are too close to rank with confidence. One of them has no moments, and the values are for another. DFT often gives a metal weak moments that the real one lacks, so this one's may not be real.", "This is the lowest state found from seven collinear starts. The list's distances and energies, per Ni, are from rougher runs with fewer k-points, on the structure relaxed from parallel spins. With the full k-points, and relaxed only where that promised a gain, the best other state lies 0.4 meV per Ni higher."]}}